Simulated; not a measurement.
{"material": "amorphous SiO₂/largely crystalline HfO₂ with an oxide layer of Ce, at 3.6×10¹⁴ cations/cm²", "family": "thinner and thicker dipole layers between amorphous silica and largely crystalline hafnia", "design": {"dopant": "Ce", "codopant": null, "share": 50, "cations": 4}, "added_cations_1e14_per_cm2": {"Ce": 3.63}, "method": "Learned potentials made this structure. NEP89 quenched the two films, and PET-MAD relaxed them, and then, with every mass set to 25 u, melted the middle of the stack at 5000 K, held it at 3200 K for 4.5 ps, cooled it to 1400 K in 9 ps and then to 100 K, and relaxed it. r²SCAN at 500 eV (PAW, Γ point, dipole correction) then relaxed it for up to 12 steps, towards 0.12 eV/Å. Atoms tagged 0 stayed where the potentials put them, and those tagged 2 moved as one body. The undoped stacks' and crystalline oxides' values were calculated beforehand in the DFT code, with the same PAW files. A threshold shift is the vacuum step of a blank, which is the same stack with a layer of HfO₂, less this stack's. The blank's layer has as many cations as this one. What HSE06 adds to the blank is taken from a blank with eight. No cell was tested for whether bonds still join the silica to the hafnia.", "check_against_measurements": "At this dose the method failed its check. With La, Al and Y, mean shifts from the blank were 0.165 V off, where predicting no shift gives 0.166, though the three came out in the measured order. From the stack with no layer, which wasn't the check's zero, they were 0.05 V off. The measured values were interpolated or scaled from other doses, and the other elements and quantities are unchecked at this one. No measured shift was compared for Ce.", "limits": "There is no silicon channel, gate metal or fixed charge, and the layer was put at the interface by hand. The potentials have no explicit long-range electrostatics. PET-MAD's energies favour large dipoles more than r²SCAN's do, so it probably exaggerates differences between layers. The slab's free faces can set its gap. The melt's height is fixed by an assumed volume for each oxide, which the added thickness mostly repeats.", "note": "This is one small glass. Its step scatters from glass to glass by 0.6 to 1.2 V, depending on the layer, so only the mean of many is a prediction. A state's shares are as the DFT code divides it among the atoms, and another division would give other shares.", "zero_of_the_shifts": "The blank only adds HfO₂ to HfO₂, which should shift nothing, yet its vacuum step lies 0.21 ± 0.05 V from that of the stack with no layer, for an unknown cause. So the zero of these shifts is unsure by about that much, and those from the blank were mostly more negative than the measured ones.", "threshold_shift_of_all_cells_V": {"mean": -0.343, "standard_error": 0.061, "cells": 125, "mean_from_the_stack_with_no_layer": -0.133}, "r2SCAN": {"vacuum_step_hafnia_less_silica_eV": -1.838, "slab_gap_eV": 1.854, "highest_filled_state_shares": {"O": 0.94, "Si": 0.02, "Hf": 0.02, "Ce": 0.02}, "lowest_empty_state_shares": {"O": 0.04, "Si": 0.0, "Hf": 0.0, "Ce": 0.95}, "threshold_shift_V": -0.409, "largest_force_left_eV_per_angstrom": 0.082, "dopants": {"Ce": {"effective_coordination_number": 5.24, "oxygen_bond_angstrom": 2.247, "share_of_its_oxygens_on_Si": 0.39, "share_of_its_oxygens_on_Hf": 0.61}}, "Si_O_Si_bridges": 42, "oxygens_on_one_Si": 12, "O_O_bonds": 0}, "structure_from_the_learned_potentials": {"cell_angstrom": [10.5, 10.5, 28.0], "elements": "O O O O Si Si O Si Si Si Si O O Si O O O O Si O O O Si O O O Si Si O Si Si Si Si O O O O Si O O O Si O Si O O O O Si O O O O O O Si Si O Si O O O O O Si O O O O Si O O Hf O O O O O O O O O O O O O O Hf O Hf O Hf O O Hf O O O O O Hf Hf O Hf O O O O O Hf O Hf Hf Hf O Hf O Hf O Hf O O O O O O Hf Hf Hf O Hf O O O Hf Hf Hf O O O O Hf Hf O O Ce Ce O Ce O Ce O O O O O", "tags": "111001101011111101001001001001000101011101111011100000110100111010100101112111121122211222112212121121212222222112221212121211122212112121121112111111111111", "positions_angstrom": [[2.362, 0.408, 10.27], [9.408, 7.795, 11.632], [0.366, 5.974, 19.006], [1.158, 9.436, 7.246], [10.282, 9.322, 8.052], [7.608, 4.773, 11.264], [5.017, 10.218, 10.463], [3.871, 9.848, 6.56], [1.78, 5.601, 13.885], [7.702, 5.45, 6.511], [3.816, 0.221, 9.473], [4.406, 6.815, 10.906], [0.822, 6.114, 10.704], [8.253, 8.502, 12.54], [3.2, 8.055, 12.988], [1.313, 4.085, 14.185], [6.388, 6.367, 6.312], [1.215, 9.317, 12.047], [8.786, 3.986, 8.904], [4.925, 8.612, 6.39], [10.301, 4.347, 9.206], [4.45, 1.598, 8.881], [5.206, 7.167, 7.073], [10.397, 0.948, 11.374], [5.641, 7.363, 8.638], [8.546, 9.056, 5.472], [3.918, 6.729, 12.421], [4.771, 2.083, 7.368], [7.656, 3.997, 5.777], [1.213, 4.723, 9.908], [1.164, 9.407, 5.634], [3.706, 4.853, 7.968], [9.131, 0.048, 5.875], [4.862, 4.924, 9.131], [3.899, 6.18, 7.032], [7.946, 3.592, 10.218], [9.299, 10.493, 7.504], [8.909, 0.84, 12.141], [7.663, 0.718, 11.068], [5.108, 6.572, 13.513], [9.624, 7.906, 7.591], [0.91, 10.27, 10.786], [2.9, 5.488, 12.677], [8.415, 2.844, 14.549], [5.864, 0.492, 12.886], [0.422, 7.996, 5.226], [8.283, 7.736, 17.236], [6.907, 6.025, 10.499], [5.477, 6.274, 9.816], [3.931, 3.467, 7.136], [6.352, 2.299, 7.236], [4.395, 0.877, 6.325], [0.125, 0.099, 5.168], [2.744, 9.601, 5.375], [8.859, 9.95, 13.005], [2.277, 9.368, 13.293], [9.46, 7.758, 5.956], [6.891, 8.824, 11.686], [7.792, 2.586, 6.582], [8.871, 6.288, 5.735], [9.036, 5.287, 11.867], [3.234, 7.581, 17.118], [7.886, 7.479, 13.736], [8.246, 1.367, 5.593], [6.305, 10.343, 11.483], [8.867, 2.793, 7.793], [1.728, 3.575, 10.917], [2.251, 5.004, 8.667], [7.91, 5.144, 8.117], [10.222, 6.418, 11.864], [3.472, 9.816, 8.148], [0.132, 9.49, 9.61], [7.387, 2.222, 17.099], [2.513, 6.257, 15.182], [1.455, 9.464, 22.829], [8.43, 4.455, 14.483], [1.714, 9.239, 14.806], [8.742, 2.444, 19.022], [3.72, 2.564, 14.17], [6.698, 5.966, 22.832], [3.313, 0.686, 16.817], [5.744, 7.867, 17.097], [1.77, 7.714, 21.012], [9.513, 9.469, 22.779], [9.509, 5.973, 22.786], [5.67, 2.702, 18.24], [0.392, 9.394, 18.814], [5.55, 0.716, 22.4], [4.3, 4.224, 20.819], [8.142, 5.97, 21.31], [6.021, 5.815, 15.691], [4.432, 7.793, 18.747], [4.3, 0.716, 20.814], [7.025, 4.218, 21.016], [4.256, 4.113, 18.675], [7.024, 0.718, 21.016], [3.05, 6.019, 19.161], [4.256, 5.976, 22.777], [5.526, 5.849, 18.692], [0.505, 6.43, 13.293], [5.554, 4.218, 22.404], [4.418, 0.772, 18.515], [7.024, 7.718, 21.018], [4.445, 7.304, 15.402], [1.773, 0.716, 21.012], [9.552, 0.718, 20.826], [9.512, 2.468, 22.781], [6.699, 9.468, 22.832], [1.77, 4.22, 21.006], [2.888, 9.466, 21.296], [4.257, 9.469, 22.769], [7.062, 9.426, 17.62], [9.751, 0.553, 18.74], [0.307, 0.716, 22.407], [9.551, 4.22, 20.827], [5.549, 7.717, 22.404], [0.376, 4.358, 17.176], [0.308, 4.217, 22.408], [8.34, 6.024, 19.17], [0.305, 7.715, 22.41], [3.162, 9.498, 19.039], [1.454, 5.963, 22.83], [4.722, 9.163, 15.01], [1.454, 2.47, 22.823], [6.921, 2.365, 15.135], [3.242, 2.398, 19.209], [7.028, 6.115, 17.447], [2.89, 5.968, 21.299], [8.14, 9.468, 21.308], [4.257, 2.469, 22.768], [9.509, 4.389, 18.667], [6.698, 2.468, 22.828], [8.371, 9.406, 19.222], [0.699, 1.113, 17.523], [8.142, 2.468, 21.306], [1.8, 5.93, 17.459], [2.889, 2.469, 21.294], [7.902, 4.284, 17.357], [8.419, 0.436, 17.241], [9.552, 7.715, 20.826], [3.06, 4.311, 17.125], [7.032, 5.71, 13.939], [9.809, 7.692, 18.663], [4.299, 7.716, 20.816], [8.784, 2.118, 13.134], [2.183, 2.413, 12.738], [1.78, 9.516, 16.943], [1.083, 1.536, 14.33], [1.215, 2.654, 16.018], [9.321, 2.441, 15.835], [4.805, 0.803, 14.676], [3.109, 0.249, 13.122], [5.952, 0.568, 16.975], [5.649, 9.528, 19.018], [0.595, 7.571, 17.042], [6.62, 4.423, 12.463]]}, "structure_after_r2SCAN": {"cell_angstrom": [10.5, 10.5, 28.0], "elements": "O O O O Si Si O Si Si Si Si O O Si O O O O Si O O O Si O O O Si Si O Si Si Si Si O O O O Si O O O Si O Si O O O O Si O O O O O O Si Si O Si O O O O O Si O O O O Si O O Hf O O O O O O O O O O O O O O Hf O Hf O Hf O O Hf O O O O O Hf Hf O Hf O O O O O Hf O Hf Hf Hf O Hf O Hf O Hf O O O O O O Hf Hf Hf O Hf O O O Hf Hf Hf O O O O Hf Hf O O Ce Ce O Ce O Ce O O O O O", "tags": "111001101011111101001001001001000101011101111011100000110100111010100101112111121122211222112212121121212222222112221212121211122212112121121112111111111111", "positions_angstrom": [[2.346, 0.432, 10.254], [9.412, 7.801, 11.606], [0.365, 5.913, 19.002], [1.158, 9.436, 7.246], [10.282, 9.322, 8.052], [7.603, 4.76, 11.257], [4.991, 10.223, 10.47], [3.871, 9.848, 6.56], [1.774, 5.583, 13.852], [7.702, 5.45, 6.511], [3.805, 0.225, 9.465], [4.418, 6.807, 10.896], [0.81, 6.112, 10.695], [8.249, 8.504, 12.501], [3.184, 8.072, 12.903], [1.311, 4.061, 14.131], [6.388, 6.367, 6.312], [1.188, 9.386, 12.059], [8.786, 3.986, 8.904], [4.925, 8.612, 6.39], [10.299, 4.343, 9.202], [4.45, 1.598, 8.881], [5.206, 7.167, 7.073], [10.36, 0.972, 11.334], [5.641, 7.363, 8.638], [8.546, 9.056, 5.472], [3.917, 6.738, 12.404], [4.771, 2.083, 7.368], [7.656, 3.997, 5.777], [1.206, 4.73, 9.894], [1.164, 9.407, 5.634], [3.706, 4.853, 7.968], [9.131, 0.048, 5.875], [4.867, 4.918, 9.126], [3.899, 6.18, 7.032], [7.954, 3.582, 10.22], [9.299, 10.493, 7.504], [8.885, 0.852, 12.113], [7.628, 0.738, 11.056], [5.098, 6.575, 13.506], [9.624, 7.906, 7.591], [0.89, 10.302, 10.771], [2.902, 5.491, 12.654], [8.404, 2.824, 14.542], [5.855, 0.465, 12.897], [0.422, 7.996, 5.226], [8.276, 7.679, 17.236], [6.913, 6.017, 10.495], [5.486, 6.269, 9.806], [3.931, 3.467, 7.136], [6.352, 2.299, 7.236], [4.395, 0.877, 6.325], [0.125, 0.099, 5.168], [2.744, 9.601, 5.375], [8.843, 9.956, 12.974], [2.288, 9.383, 13.266], [9.46, 7.758, 5.956], [6.893, 8.829, 11.643], [7.792, 2.586, 6.582], [8.871, 6.288, 5.735], [9.016, 5.295, 11.88], [3.224, 7.52, 17.121], [7.872, 7.477, 13.692], [8.246, 1.367, 5.593], [6.287, 10.342, 11.477], [8.867, 2.793, 7.793], [1.715, 3.579, 10.906], [2.251, 5.004, 8.667], [7.91, 5.144, 8.117], [10.212, 6.419, 11.85], [3.472, 9.816, 8.148], [0.129, 9.487, 9.612], [7.395, 2.166, 17.091], [2.509, 6.218, 15.16], [1.46, 9.404, 22.818], [8.41, 4.436, 14.48], [1.755, 9.23, 14.788], [8.749, 2.381, 19.001], [3.622, 2.526, 14.302], [6.703, 5.906, 22.821], [3.31, 0.645, 16.82], [5.74, 7.807, 17.113], [1.775, 7.654, 21.002], [9.518, 9.409, 22.769], [9.514, 5.914, 22.776], [5.668, 2.656, 18.226], [0.39, 9.334, 18.8], [5.555, 0.657, 22.39], [4.305, 4.164, 20.808], [8.147, 5.91, 21.299], [6.044, 5.782, 15.672], [4.427, 7.731, 18.74], [4.305, 0.657, 20.803], [7.031, 4.159, 21.006], [4.26, 4.062, 18.664], [7.03, 0.658, 21.005], [3.046, 5.96, 19.154], [4.261, 5.916, 22.766], [5.526, 5.786, 18.675], [0.498, 6.421, 13.278], [5.559, 4.158, 22.393], [4.412, 0.727, 18.507], [7.029, 7.658, 21.008], [4.448, 7.249, 15.42], [1.778, 0.657, 21.001], [9.557, 0.658, 20.815], [9.517, 2.408, 22.77], [6.704, 9.408, 22.821], [1.776, 4.16, 20.996], [2.893, 9.406, 21.285], [4.262, 9.409, 22.758], [7.054, 9.374, 17.629], [9.757, 0.498, 18.716], [0.312, 0.656, 22.396], [9.556, 4.16, 20.816], [5.555, 7.657, 22.394], [0.407, 4.267, 17.186], [0.313, 4.157, 22.397], [8.344, 5.966, 19.158], [0.31, 7.655, 22.4], [3.159, 9.446, 19.014], [1.459, 5.903, 22.82], [4.704, 9.1, 15.04], [1.46, 2.41, 22.812], [6.913, 2.329, 15.137], [3.24, 2.345, 19.193], [7.034, 6.054, 17.442], [2.896, 5.908, 21.288], [8.145, 9.408, 21.297], [4.262, 2.409, 22.757], [9.515, 4.326, 18.648], [6.704, 2.408, 22.817], [8.376, 9.356, 19.212], [0.69, 1.028, 17.475], [8.147, 2.408, 21.296], [1.794, 5.868, 17.457], [2.894, 2.409, 21.283], [7.908, 4.229, 17.352], [8.421, 0.371, 17.229], [9.558, 7.655, 20.815], [3.089, 4.281, 17.104], [7.029, 5.702, 13.91], [9.806, 7.633, 18.652], [4.304, 7.656, 20.805], [8.76, 2.124, 13.113], [2.2, 2.411, 12.71], [1.784, 9.461, 16.948], [1.026, 1.52, 14.261], [1.253, 2.585, 15.968], [9.318, 2.401, 15.816], [4.797, 0.775, 14.706], [3.138, 0.254, 13.102], [5.95, 0.521, 16.979], [5.652, 9.47, 19.027], [0.592, 7.511, 17.045], [6.602, 4.403, 12.447]]}, "run_times": ["melt and quench of 2 cells with the learned potential PET-MAD, 64 runs (156 atoms): 2,606 to 5,207 s each on 4 vCPUs (AMD EPYC, Intel Xeon).", "r²SCAN relaxation, 128 runs (156 atoms): 310 to 4,120 s each on 16 vCPUs (AMD EPYC, Intel Xeon).", "HSE06 single point, 4 runs (156 atoms): 414 to 1,351 s each on 16 vCPUs (AMD EPYC)."]}